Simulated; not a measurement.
{"material": "amorphous Ta₂O₅", "defect": "Pt in place of Ta", "method": "These results are calculated by density functional theory, in the hybrid HSE06 unless a key names another functional. The film is modelled by 6 periodic cells, with no surface, which were chosen from 8 for a low energy and a wide gap. First the learned potential PET-MAD-S 1.6 quenched them from the melt at about 70 K/ps, with springs to keep hot anions from pairing. r²SCAN then aged each by keeping whichever of over 100 local disturbances lowered it, and r²SCAN+rVV10 relaxed it to zero stress. Plain r²SCAN then relaxed its atoms once more. Each site is a random Ta atom of a cell. The film only relaxes about the defect, and isn't melted or annealed with it, so an impurity that was there during growth may be bonded otherwise. Our plane-wave PAW DFT code relaxed each charge at fixed volume and spin, first in r²SCAN (500 eV) from distorted starts and from the neighbouring charges' structures, and then in HSE06 (450 eV) from the best of those, at Γ. Spin–orbit coupling and zero-point motion are left out. Charged cells have Kumagai and Oba's correction, and vertical levels that of Gake et al., both in our own code, with the film's dielectric constants from perturbation theory in r²SCAN, at Γ in one to three of its cells.", "known_error": "In our tests, mostly on vacancies, H and main-group guests in oxides and nitrides, a site's thermodynamic level in HSE06 moved by 0.05 eV in VASP at the same structures (root mean square), by 0.2 in a cell four times as large, and by 0.2 with 60% more starts, which moved a mean of six sites by 0.1. Most hardly moved, and a few by 1 eV or more. Those starts moved HSE06's vertical levels by 0.4 eV, and formation energies in both HSE06 and r²SCAN by 0.2, apart from two sites in Si₃N₄. Where we compared them, HSE06's gaps of such cells lay from about 1.5 eV under measured ones (SiO₂ and AlN) to about 1 over (Nb₂O₅), so whether a level near an edge is in a real film's gap isn't settled.", "check_against_measurements": "In HSE06, eleven vertical levels in amorphous oxides were 0.9 eV from measured absorption, photoemission and detrapping energies (root mean square), which misses our bar of 0.6, though an absorption also has the attraction that these leave out. The error in a change was 1.2 eV, against 2.1 for predicting none. HSE06's thermodynamic levels in two silicate glasses failed against redox potentials in melts: under 80% of pairs were in order, and changes were worse than predicting none. A melt compensates each charge and these cells don't, and the errors follow the defect's charge, by about 1 eV for each unit.", "definitions": "A level is the Fermi level at which two relaxed charges are equal in energy, whatever barrier lies between them. A vertical level keeps the atoms of its first charge, and has no attraction between electron and hole. Each method's edges are its own highest filled and lowest empty levels of the same cell with nothing added. They can be tail states, and they and the film's own traps can lie on the miscoordinated atoms that a fast quench leaves. U is the level at which a charge gains an electron less that at which it loses one. It is given only at sites where every carrier is on or beside the defect, and the spin on the Pt changes in both steps with no bond between anions made or broken, so its mean needn't be the difference of the mean levels. A carrier counts as spread if under about half of it lies in a sphere of 15 atoms' volume. So small a cell can't hold a shallow, hydrogen-like state. A state with no unpaired electron is spin-restricted. Each method has its own state of each charge, which is the lowest that it found, except that one with a spread carrier has to be 0.7 eV lower to count, and one with a carrier trapped elsewhere 0.5 eV. Charges that weren't tried can be lower, as the film itself can trap further carriers. A bond is any contact within 0.45 Å of the covalent radii's sum that no third atom bridges at over 80°. Formation energies have the Fermi level at the method's own valence edge, and exchange atoms with fcc Pt and bcc Ta. They leave out what the glass itself gained, where undoing the defect shows a gain. If the Pt held all the change, its formal valence would be the charge plus 5. An atom's spin or share is that in its Voronoi cell.", "charges_tried": ["0", "−1", "−2", "−3", "−4"], "charges_left_out_as_too_large_for_the_cell": ["−5"], "site": "6 of 6", "place_angstrom": [8.82, 1.89, 7.7], "bonds_of_the_Ta_that_was_there_in_r2scan": "O at 1.78, O at 1.84, O at 1.98, O at 2.04, O at 2.14 Å", "the_host_cells_atoms_by_number_of_bonds_in_r2scan": {"O": {"2": 54, "3": 21}, "Ta": {"4": 1, "5": 9, "6": 18, "7": 2}}, "structure_before_relaxing_made_from_the_r2scan_host": {"lattice_angstrom": [[11.771, -0.259, -0.158], [-0.258, 11.714, 0.072], [-0.147, 0.063, 10.835]], "positions_angstrom": {"O1": [6.88, 5.65, 2.78], "O2": [3.8, 0.93, 8.19], "O3": [10.75, 1.14, 3.87], "O4": [6.19, 8.53, 7.12], "O5": [8.62, 11.17, 3.33], "O6": [0.07, 5.25, 7.31], "O7": [11.25, 5.93, 4.68], "O8": [5.7, 2.17, 9.89], "O9": [7.59, 6.25, 7.73], "O10": [4.79, 5.9, 7.98], "O11": [0.36, 3.97, 9.86], "O12": [8.88, 4.71, 0.42], "O13": [8.34, 9.63, 6.53], "O14": [4.68, 4.22, 3.54], "O15": [10.03, 8.7, 3.91], "O16": [6.92, 3.32, 1.42], "O17": [3.72, 3.0, 0.75], "O18": [0.02, 7.33, 10.18], "O19": [7.99, 8.76, 2.0], "O20": [2.47, 4.02, 6.28], "O21": [2.38, 10.32, 9.46], "O22": [5.54, 10.63, 3.24], "O23": [1.29, 1.76, 7.26], "O24": [2.24, 11.01, 6.67], "O25": [1.93, 5.25, 3.95], "O26": [4.18, 1.75, 5.39], "O27": [5.2, 10.63, 8.81], "O28": [0.22, 9.36, 5.98], "O29": [8.71, 3.28, 3.51], "O30": [5.91, 9.42, 0.52], "O31": [2.63, 3.12, 8.89], "O32": [11.24, 0.87, 9.79], "O33": [4.19, 6.58, 5.5], "O34": [7.0, 7.18, 4.82], "O35": [10.67, 11.43, 1.7], "O36": [6.95, 1.12, 4.34], "O37": [3.32, 9.97, 1.47], "O38": [2.08, 2.46, 3.25], "O39": [4.24, 0.28, 0.14], "O40": [1.94, 1.11, 10.06], "O41": [7.75, 3.27, 7.35], "O42": [1.88, 0.48, 1.67], "O43": [-0.07, 3.37, 5.35], "O44": [5.27, 11.01, 6.23], "O45": [9.28, 1.61, 5.73], "O46": [8.77, 1.92, 9.84], "O47": [9.37, 9.86, 0.3], "O48": [9.12, 7.62, 10.1], "O49": [10.74, 8.2, 1.55], "O50": [4.25, 6.86, 3.08], "O51": [7.81, 0.35, 7.66], "O52": [9.7, 5.87, 2.59], "O53": [6.9, 6.97, 10.6], "O54": [10.74, 9.3, 8.57], "O55": [1.86, 6.74, 6.01], "O56": [1.03, 7.52, 3.08], "O57": [8.87, 1.57, 1.63], "O58": [0.51, 10.06, 0.28], "O59": [6.21, 4.84, 5.71], "O60": [0.43, 10.75, 3.52], "O61": [9.99, 5.4, 8.98], "O62": [2.64, 8.86, 4.65], "O63": [4.86, 3.24, 7.58], "O64": [4.79, 1.31, 2.74], "O65": [1.16, 0.84, 4.98], "O66": [9.68, 7.58, 6.49], "O67": [11.65, 2.16, 1.5], "O68": [6.76, 0.35, 0.83], "O69": [10.55, 11.29, 6.5], "O70": [6.91, 4.48, 9.39], "O71": [3.49, 8.67, 7.61], "O72": [2.02, 6.32, 8.67], "O73": [3.15, 11.3, 4.21], "O74": [10.78, 2.15, 7.67], "O75": [7.52, 9.66, 9.23], "Ta76": [7.51, 8.73, 10.9], "Ta77": [8.28, 4.61, 2.24], "Ta78": [7.33, 2.0, 0.21], "Ta79": [5.55, 5.86, 4.2], "Ta80": [9.51, 9.79, 2.37], "Ta81": [6.67, 10.31, 7.66], "Ta82": [0.74, 2.27, 9.05], "Ta83": [7.74, 7.66, 6.42], "Ta84": [3.79, 2.84, 2.63], "Ta85": [1.61, 10.39, 4.97], "Ta86": [8.26, 5.8, 9.72], "Ta87": [5.14, 0.19, 4.53], "Ta88": [2.67, 7.04, 4.08], "Ta89": [10.46, 1.18, 0.57], "Ta90": [0.7, 1.01, 3.05], "Ta91": [11.39, 1.3, 5.82], "Ta92": [3.27, 2.45, 6.86], "Ta93": [0.82, 4.99, 5.5], "Ta94": [3.26, 6.86, 7.36], "Ta95": [0.15, 5.69, 9.08], "Ta96": [8.71, 1.35, 3.82], "Ta97": [3.45, 10.6, 8.03], "Ta98": [10.39, 9.36, 6.75], "Ta99": [3.81, 2.0, 9.96], "Ta100": [5.1, 10.8, 1.44], "Ta101": [10.8, 8.6, 10.43], "Ta102": [10.94, 7.14, 3.25], "Ta103": [6.14, 4.61, 7.6], "Ta104": [2.13, 10.98, 0.42], "Pt105": [8.82, 1.89, 7.7]}}, "gap_in_hse06_ev": 4.88, "gap_in_r2scan_ev": 3.79, "levels": [{"charges": "0/−1", "above_valence_edge_in_hse06_ev": 1.63, "below_conduction_edge_in_hse06_ev": 3.25, "above_valence_edge_in_r2scan_ev": 0.94, "notes_on_hse06": ["Here the spin changes on the atoms beside the Pt, and hardly on the Pt itself."]}, {"charges": "−1/−2", "above_valence_edge_in_hse06_ev": 2.66, "below_conduction_edge_in_hse06_ev": 2.22, "above_valence_edge_in_r2scan_ev": 1.98}, {"charges": "−2/−3", "above_valence_edge_in_hse06_ev": 3.21, "below_conduction_edge_in_hse06_ev": 1.66, "above_valence_edge_in_r2scan_ev": 2.57}, {"charges": "−3/−4", "above_valence_edge_in_hse06_ev": 3.78, "below_conduction_edge_in_hse06_ev": 1.1, "above_valence_edge_in_r2scan_ev": 2.83}], "vertical_levels": [{"from_charge": "0", "to_charge": "−1", "above_valence_edge_in_hse06_ev": 3.32, "below_conduction_edge_in_hse06_ev": 1.56}, {"from_charge": "−1", "to_charge": "0", "above_valence_edge_in_hse06_ev": 0.38, "below_conduction_edge_in_hse06_ev": 4.5}, {"from_charge": "−1", "to_charge": "−2", "above_valence_edge_in_hse06_ev": 4.4, "below_conduction_edge_in_hse06_ev": 0.48}, {"from_charge": "−2", "to_charge": "−1", "above_valence_edge_in_hse06_ev": 1.12, "below_conduction_edge_in_hse06_ev": 3.76}, {"from_charge": "−2", "to_charge": "−3", "above_valence_edge_in_hse06_ev": 4.4, "below_conduction_edge_in_hse06_ev": 0.48}, {"from_charge": "−3", "to_charge": "−2", "above_valence_edge_in_hse06_ev": 1.96, "below_conduction_edge_in_hse06_ev": 2.92}, {"from_charge": "−4", "to_charge": "−3", "above_valence_edge_in_hse06_ev": 2.55, "below_conduction_edge_in_hse06_ev": 2.33}], "u_by_charge_in_hse06_ev": {"−2": 0.55, "−3": 0.56}, "gained_by_the_glass_itself_in_hse06_ev": 0.01, "states_in_hse06": [{"charge": "0", "unpaired_electrons": 1, "carriers": "on or beside the defect", "lowest_of_the_charges_tried_at_fermi_levels": "below 1.63 eV", "formation_energy_in_r2scan_ev": 11.13, "bonds_of_the_added_Pt": "O at 1.91, O at 1.93, O at 1.95, O at 2.01, O at 2.09, O at 2.17 Å", "atoms_with_most_spin": [{"atom": "O41", "spin": 0.8, "from_the_added_atom_angstrom": 1.9, "bonds": "Pt at 1.93, Ta at 2.21 Å"}, {"atom": "O70", "spin": 0.11, "from_the_added_atom_angstrom": 3.8, "bonds": "Ta at 1.94, Ta at 1.95 Å"}], "other_minima": [{"uncorrected_energy_over_this_in_hse06_ev": 0.36, "unpaired_electrons": 1}, {"uncorrected_energy_over_this_in_hse06_ev": 0.71, "unpaired_electrons": 3}, {"uncorrected_energy_over_this_in_hse06_ev": 1.34, "unpaired_electrons": 3}], "unpaired_electrons_tried_in_either_method": [1, 3, 5], "starts": {"HSE06": 7, "r²SCAN": 19}, "largest_force_ev_per_angstrom": 0.022, "relaxed_positions_of_atoms_that_moved_over_0.15_angstrom": {"O5": [8.53, 11.04, 3.39], "O7": [11.37, 6.02, 4.72], "O9": [7.68, 6.23, 7.53], "O12": [8.84, 5.14, 0.36], "O13": [8.24, 9.82, 6.38], "O15": [9.99, 8.52, 3.86], "O16": [7.23, 3.32, 1.15], "O18": [0.29, 7.34, 10.24], "O19": [8.03, 8.67, 1.75], "O28": [-0.12, 9.99, 6.08], "O29": [8.75, 3.16, 3.3], "O35": [10.71, 11.17, 1.94], "O38": [1.91, 2.5, 3.25], "O41": [7.91, 3.12, 7.47], "O42": [2.0, 0.47, 1.77], "O46": [8.71, 1.48, 9.73], "O47": [9.24, 10.32, 0.37], "O48": [9.22, 7.84, 10.13], "O51": [7.43, 0.53, 7.42], "O52": [9.9, 5.7, 2.57], "O53": [6.94, 7.22, 10.07], "O54": [10.84, 9.43, 8.73], "O57": [8.84, 1.3, 1.53], "O60": [0.57, 10.7, 3.53], "O61": [10.15, 5.67, 8.94], "O62": [2.43, 8.81, 4.83], "O64": [4.69, 1.49, 2.88], "O66": [9.65, 7.88, 6.74], "O67": [11.48, 1.69, 1.38], "O69": [10.09, 11.73, 7.14], "O70": [7.2, 4.45, 9.21], "O74": [10.86, 2.41, 7.64], "O75": [7.67, 9.92, 9.06], "Ta76": [7.54, 8.92, 10.65], "Ta78": [7.36, 1.84, 0.05], "Ta81": [6.6, 10.49, 7.5], "Ta84": [3.61, 2.93, 2.68], "Ta86": [8.35, 5.98, 9.54], "Ta89": [10.28, 0.57, 0.44], "Ta98": [10.19, 9.69, 7.01], "Ta101": [11.0, 8.52, 10.44], "Pt105": [9.03, 1.56, 7.59]}}, {"charge": "−1", "unpaired_electrons": 0, "carriers": "on or beside the defect", "lowest_of_the_charges_tried_at_fermi_levels": "above 1.63 eV and below 2.66 eV", "formation_energy_in_r2scan_ev": 12.07, "correction_included_in_hse06_ev": 0.07, "bonds_of_the_added_Pt": "O at 1.91, O at 1.94, O at 1.97, O at 2.02, O at 2.12, O at 2.19 Å", "other_minima": [{"uncorrected_energy_over_this_in_hse06_ev": 0.83, "unpaired_electrons": 2}], "unpaired_electrons_tried_in_either_method": [0, 2, 4], "starts": {"HSE06": 3, "r²SCAN": 17}, "largest_force_ev_per_angstrom": 0.019, "relaxed_positions_of_atoms_that_moved_over_0.15_angstrom": {"O7": [11.4, 6.06, 4.74], "O9": [7.73, 6.18, 7.5], "O10": [4.94, 5.8, 7.92], "O12": [8.84, 5.23, 0.39], "O13": [8.25, 9.82, 6.38], "O15": [10.0, 8.54, 3.87], "O16": [7.25, 3.36, 1.14], "O18": [0.29, 7.35, 10.24], "O19": [8.03, 8.72, 1.75], "O28": [-0.11, 10.0, 6.09], "O29": [8.75, 3.19, 3.31], "O35": [10.72, 11.19, 1.94], "O38": [1.92, 2.51, 3.24], "O41": [7.78, 3.11, 7.44], "O42": [2.0, 0.48, 1.78], "O44": [5.22, 10.9, 6.11], "O46": [8.69, 1.52, 9.72], "O47": [9.24, 10.37, 0.38], "O48": [9.22, 7.9, 10.14], "O51": [7.43, 0.53, 7.38], "O52": [9.92, 5.71, 2.61], "O53": [6.92, 7.33, 10.04], "O54": [10.85, 9.45, 8.73], "O55": [2.0, 6.63, 6.07], "O57": [8.85, 1.33, 1.53], "O58": [0.46, 10.18, 0.34], "O61": [10.12, 5.68, 8.97], "O62": [2.4, 8.8, 4.84], "O64": [4.69, 1.46, 2.86], "O66": [9.66, 7.89, 6.76], "O67": [11.49, 1.71, 1.38], "O69": [10.1, 11.74, 7.13], "O70": [7.05, 4.64, 9.35], "O74": [10.85, 2.43, 7.63], "O75": [7.69, 10.0, 9.06], "Ta76": [7.55, 8.99, 10.64], "Ta78": [7.36, 1.86, 0.06], "Ta81": [6.62, 10.5, 7.49], "Ta84": [3.63, 2.92, 2.66], "Ta86": [8.3, 6.03, 9.56], "Ta89": [10.28, 0.6, 0.45], "Ta94": [3.46, 6.77, 7.41], "Ta98": [10.2, 9.71, 7.01], "Ta101": [11.0, 8.53, 10.45], "Ta103": [6.43, 4.39, 7.51], "Pt105": [9.01, 1.58, 7.56]}}, {"charge": "−2", "unpaired_electrons": 1, "carriers": "on or beside the defect", "lowest_of_the_charges_tried_at_fermi_levels": "above 2.66 eV and below 3.21 eV", "formation_energy_in_r2scan_ev": 14.05, "correction_included_in_hse06_ev": 0.26, "bonds_of_the_added_Pt": "O at 1.93, O at 2.03, O at 2.03, O at 2.13, O at 2.14 Å", "atoms_with_most_spin": [{"atom": "Pt105", "spin": 0.66}, {"atom": "O41", "spin": 0.2, "from_the_added_atom_angstrom": 2.1, "bonds": "Ta at 1.80, Pt at 2.13 Å"}], "other_minima": [{"uncorrected_energy_over_this_in_hse06_ev": 0.35, "unpaired_electrons": 1}, {"uncorrected_energy_over_this_in_hse06_ev": 0.85, "unpaired_electrons": 3}], "unpaired_electrons_tried_in_either_method": [1, 3], "starts": {"HSE06": 3, "r²SCAN": 18}, "largest_force_ev_per_angstrom": 0.034, "relaxed_positions_of_atoms_that_moved_over_0.15_angstrom": {"O41": [7.68, 3.23, 7.18], "O46": [8.78, 1.77, 9.9], "O51": [7.47, 0.49, 7.71], "O74": [10.92, 2.3, 7.64], "Ta81": [6.64, 10.47, 7.66], "Ta103": [6.37, 4.43, 7.48], "Pt105": [9.0, 1.66, 7.77]}}, {"charge": "−3", "unpaired_electrons": 0, "carriers": "on or beside the defect", "lowest_of_the_charges_tried_at_fermi_levels": "above 3.21 eV and below 3.78 eV", "formation_energy_in_r2scan_ev": 16.62, "correction_included_in_hse06_ev": 0.61, "bonds_of_the_added_Pt": "O at 1.92, O at 2.02, O at 2.06, O at 2.13 Å", "other_minima": [{"uncorrected_energy_over_this_in_hse06_ev": 0.27, "unpaired_electrons": 0}, {"uncorrected_energy_over_this_in_hse06_ev": 0.35, "unpaired_electrons": 2}], "unpaired_electrons_tried_in_either_method": [0, 2], "starts": {"HSE06": 3, "r²SCAN": 17}, "largest_force_ev_per_angstrom": 0.028, "relaxed_positions_of_atoms_that_moved_over_0.15_angstrom": {"O14": [4.6, 4.36, 3.37], "O30": [5.87, 9.26, 0.52], "O33": [4.17, 6.79, 5.4], "O36": [6.96, 0.96, 4.4], "O41": [7.6, 3.39, 6.76], "O45": [9.35, 1.46, 5.81], "O46": [8.82, 1.68, 9.96], "O50": [4.15, 6.94, 2.99], "O51": [7.5, 0.44, 7.78], "O59": [5.95, 4.95, 5.56], "O60": [0.31, 10.79, 3.6], "O62": [2.48, 8.9, 4.57], "O64": [4.8, 1.44, 2.87], "O68": [6.76, 0.2, 0.83], "O69": [10.73, 11.24, 6.44], "O70": [7.09, 4.37, 9.27], "O74": [10.97, 2.24, 7.68], "Ta78": [7.38, 1.83, 0.22], "Ta79": [5.52, 6.0, 4.13], "Ta81": [6.61, 10.46, 7.67], "Ta96": [8.71, 1.29, 3.98], "Ta100": [5.08, 10.66, 1.38], "Ta103": [6.39, 4.44, 7.42], "Pt105": [9.09, 1.51, 7.85]}}, {"charge": "−4", "unpaired_electrons": 1, "carriers": "on or beside the defect", "lowest_of_the_charges_tried_at_fermi_levels": "above 3.78 eV", "formation_energy_in_r2scan_ev": 19.44, "correction_included_in_hse06_ev": 1.02, "bonds_of_the_added_Pt": "O at 1.94, O at 1.97, O at 2.21 Å", "atoms_with_most_spin": [{"atom": "Pt105", "spin": 0.7}], "unpaired_electrons_tried_in_either_method": [1, 3], "starts": {"HSE06": 1, "r²SCAN": 14}, "largest_force_ev_per_angstrom": 0.026, "relaxed_positions_of_atoms_that_moved_over_0.15_angstrom": {"O4": [6.18, 8.66, 6.93], "O5": [8.73, 11.08, 3.48], "O9": [7.53, 6.43, 7.82], "O14": [4.58, 4.31, 3.32], "O22": [5.38, 10.57, 3.24], "O23": [1.46, 1.74, 7.25], "O30": [5.89, 9.26, 0.57], "O32": [11.31, 0.98, 9.9], "O33": [4.18, 6.74, 5.42], "O36": [6.93, 0.94, 4.33], "O41": [8.09, 4.18, 6.8], "O44": [5.09, 11.01, 6.27], "O46": [8.79, 1.91, 10.24], "O51": [7.57, 0.39, 7.59], "O57": [8.84, 1.46, 1.83], "O59": [5.84, 4.74, 5.56], "O60": [0.26, 10.76, 3.55], "O62": [2.49, 8.92, 4.54], "O68": [6.77, 0.16, 0.92], "O74": [11.03, 2.18, 7.65], "Ta78": [7.35, 1.85, 0.37], "Ta103": [6.39, 4.51, 7.45], "Pt105": [7.81, 2.27, 7.16]}}]}